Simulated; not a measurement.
{"formula": "NaCuHfS3", "space_group": "Cmcm", "property": "effective masses", "method": {"name": "r²SCAN without spin–orbit coupling or phonons, as the bare bands' conductivity masses, averaged over each edge's carriers at 300 K", "program": "The DFT code and BoltzTraP2 26.3.1"}, "notes": ["A carrier's mass is the harmonic mean over directions.", "The distance to the next band is the least at one k-point, among the states within 0.1 eV of the edge.", "Coordinates of k are in the reciprocal axes of the conventional cell.", "The remaining notes are on the crystal's structure and ground state.", "r²SCAN puts Cu's and Ag's filled d levels too high, so such a compound's gap is typically 0.6 to 1.1 eV too narrow, and can close."], "caution": "Some of these results are doubtful; see the notes after them.", "values": {"electron_mass_mₑ": 0.67, "electron_masses_by_direction_mₑ": {"along a": 0.26, "along b": 2.7, "along c": 3.3}, "electron_density_of_states_mass_mₑ": 1.1, "effective_density_of_conduction_states_at_300_K_per_cm3": 2.9e+19, "conduction_bottom_at": "zone-boundary point k = (0, 1, 0)", "distance_to_the_next_conduction_band_eV": 0.02, "hole_mass_mₑ": 0.7, "hole_masses_by_direction_mₑ": {"along a": 0.31, "along c": 1.0, "along b": 50}, "hole_density_of_states_mass_mₑ": 1.7, "effective_density_of_valence_states_at_300_K_per_cm3": 5.5e+19, "valence_top_at": "Γ", "distance_to_the_next_valence_band_eV": 0.24}, "structure": {"cell": {"a": 3.677, "b": 12.966, "c": 9.718}, "sites": [["Na", "4c", 0, 0.2509, 0.25], ["Cu", "4c", 0, 0.5324, 0.25], ["Hf", "4a", 0, 0, 0], ["S", "4c", 0, 0.9243, 0.25], ["S", "8f", 0, 0.3696, 0.5571]], "relaxed_in": "r²SCAN", "starting_structure": "a calculated one from the Open Quantum Materials Database"}, "ground_state": {"method": "r²SCAN", "program": "dft", "energy_above_hull_meV_per_atom": 7, "magnetic_order": "none"}, "notes_on_the_results": {"notes": ["The gap of these bands, 0.94 eV, is well under HSE06's with spin–orbit coupling, 1.58, so a light band's mass is probably too light.", "The remaining notes are on the crystal's structure and ground state.", "The crystal lies 7 meV per atom above another structure of this formula, one built by analogy with a form of NaCuHfSe₃, in space group Pnma."], "on_the_method": {"known_error": "These bands' gap is far from HSE06's, which our tests don't cover, and a light band's mass can then be off by a factor of two or more."}}, "run_times": {"this_property": ["r²SCAN single point with band energies, 5 runs (12 atoms, 120 k-points): from 9 s (bands at 247 k-points) to 17 s (bands at 320 k-points) on 16 vCPUs, summing to 65 s.", "r²SCAN single point with band energies (12 atoms, 120 k-points, bands at 55 k-points): 24 s on 4 vCPUs (Intel Xeon).", "BoltzTraP2, band interpolation and Boltzmann transport (12 atoms, 5 bands, 474 irreducible k-points): 23 s on 4 vCPUs (AMD EPYC).", "Together these used 20 vCPU-minutes."]}}